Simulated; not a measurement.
{"formula": "Nb2V3Si", "space_group": "R-3m", "property": "plasma frequency and Fermi velocity", "method": {"name": "r²SCAN", "program": "The DFT code and BoltzTraP2 26.3.1", "known_error": "In our tests on 28 metals, its plasma frequencies missed the measured ones by 13% in the median and were mostly too high, most of all in the magnets Fe and FeSn, at 1.7 and 2.6 times the measured."}, "notes": ["BoltzTraP2 interpolated the bands from 670 irreducible k-points. The sums over the Fermi surface are at 300 K, without spin–orbit coupling. The plasma frequency is Drude's, unscreened. All electrons are taken to have one mean free path λ, which isn't calculated. Correlations that make electrons heavier are left out."], "values": {"plasma_frequency_eV": 3.77, "rms_fermi_velocity_1e5_m_per_s": 3.13, "resistivity_times_mean_free_path_1e-16_ohm_m2": 11.4, "lowest_plasma_frequency_eV": 3.7, "highest_plasma_frequency_eV": 3.89, "resistivity_times_mean_free_path_along_best_axis_1e-16_ohm_m2": 11.0, "resistivity_times_mean_free_path_along_worst_axis_1e-16_ohm_m2": 11.6}, "structure": {"cell": {"a": 4.897, "c": 12.715}, "sites": [["Nb", "6c", 0, 0, 0.3739], ["V", "9d", 0.5, 0, 0.5], ["Si", "3a", 0, 0, 0]], "relaxed_in": "r²SCAN", "starting_structure": "a calculated one from the Alexandria database"}, "ground_state": {"method": "r²SCAN", "program": "dft", "energy_above_hull_meV_per_atom": 33, "magnetic_order": "none"}, "notes_on_the_results": {"notes": ["The plasma frequency is 3.70 eV in the ab plane and 3.89 along c, with a root mean square of 3.77. On their own k-mesh, these sums have 0.81 states per eV and atom at the Fermi level.", "The resistivity times λ is 11.6 × 10⁻¹⁶ Ω m² in the ab plane and 11.0 along c, with a harmonic mean of 11.4."]}, "run_times": {"this_property": ["r²SCAN single point with band energies, 4 runs (6 atoms, 8×8×8 k-mesh): from 12 s (bands at 111 k-points) to 15 s (bands at 320 k-points) on 4 vCPUs (AMD EPYC), summing to 53 s.", "r²SCAN single point with band energies (6 atoms, 8×8×8 k-mesh, bands at 670 k-points): 10 s on 16 vCPUs (AMD EPYC).", "BoltzTraP2, band interpolation and Boltzmann transport, 3 runs (6 atoms): from 4 s (5 bands, 111 irreducible k-points) to 5 s (6 bands, 670 irreducible k-points) on 4 vCPUs (AMD EPYC), summing to 13 s.", "Together these used 7.1 vCPU-minutes."]}}